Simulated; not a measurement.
{"formula": "Li4BeF6", "space_group": "Cc", "property": "orbital make-up of the electronic states", "method": {"name": "r²SCAN, with Löwdin's projections of the states", "program": "our DFT code", "known_error": "In our tests on 61 crystals, our DFT code and VASP agreed within 0.05 eV on a centre and 1 point on a share nine times in ten, but another choice of orbitals often changes a share by 10 to 60% of itself, and typically moves a centre by 0.1 eV, or by 0.3 for an early metal's d and 0.7 for a metal's p."}, "notes": ["Our DFT code projects the states on free atoms' orbitals, made orthogonal by Löwdin's method, and our own script averages over energy, so counts and shares are approximate.", "A shell's centre is the mean energy of the middle 80% of its filled states, over all its element's atoms, and its marks are the means around their 10% and 90% points. Its count includes its share of the bonds, so a formally empty shell has one too.", "What a shell has below the lowest energy that is counted, as in the 2s bands of N, O and F, is left out, so its count can be short.", "Energies are from the valence-band top, and states are counted down to −12 eV. A shell may have gaps between its marks, so its centre is a mean and needn't be a level. Weight in a distant band can pull a mark far out, and the centre too.", "The shares of the highest filled and the lowest empty state are means over any states that are degenerate with them. Those within 0.3 eV can differ, since a flatter band nearby can outweigh that state.", "The remaining notes are on the crystal's structure and ground state.", "The gap of a halide in r²SCAN is typically 25 to 35% too narrow, by our tests."], "caution": "Some of these results are doubtful; see the notes after them.", "values": {"filled_shells": {"F 2p": {"electrons_per_atom": 5.8, "centre_eV": -1.1, "lower_mark_eV": -2.8, "upper_mark_eV": -0.2}}, "shares_within_0.3_eV_of_the_valence_band_top_percent": {"F 2p": 99, "the rest": 1}, "shares_within_0.3_eV_of_the_conduction_band_bottom_percent": {"F 2p": 1, "the rest": 99}, "shares_of_the_highest_filled_state_percent": {"F 2p": 100}, "shares_of_the_lowest_empty_state_percent": {"the rest": 100}}, "structure": {"cell": {"a": 9.331, "b": 5.343, "c": 9.378, "beta": 110.71}, "sites": [["Li", "4a", 0, 0.0917, 0], ["Li", "4a", 0.1371, 0.28, 0.3401], ["Li", "4a", 0.3172, 0.3932, 0.681], ["Li", "4a", 0.3444, 0.1094, 0.9914], ["Be", "4a", 0.0717, 0.2297, 0.7486], ["F", "4a", 0.1272, 0.4684, 0.6925], ["F", "4a", 0.1332, 0.0105, 0.1997], ["F", "4a", 0.1356, 0.2385, 0.9234], ["F", "4a", 0.3244, 0.2405, 0.503], ["F", "4a", 0.397, 0.2836, 0.1782], ["F", "4a", 0.4502, 0.2907, 0.8792]], "relaxed_in": "r²SCAN", "starting_structure": "a calculated one from the Alexandria database"}, "ground_state": {"method": "r²SCAN", "program": "our DFT code", "energy_above_hull_meV_per_atom": 46, "magnetic_order": "none"}, "notes_on_the_results": {"notes": ["The rest of the states lies in shells that aren't named, such as most elements' outer s, or in no orbital, as between the atoms. At the conduction-band bottom it is so large that the named shells are a poor description. Most metals' empty p shells aren't projected on, so their neighbours' counts and shares take in part of that weight."]}, "run_times": {"this_property": ["Our DFT code, r²SCAN single point with density of states (22 atoms, 6×6×6 k-mesh, 13×13×13 k-mesh for the density of states): 48 s on 16 vCPUs (AMD EPYC)."]}}